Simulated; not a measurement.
{"formula": "Cu2Mg3Cl8", "space_group": "C2/m", "property": "relaxed structure and formation energy", "method": {"name": "r²SCAN+rVV10", "program": "dft", "known_error": "On layered crystals in our tests, it missed measured formation enthalpies by 0.08 eV per atom and volumes by 1.9% on average. Its competing phases and elements may have used any of our builds. Put on one zero, their energies agreed within 0.13 meV per atom in nine of ten, but about one magnetic run in fifty ended in another state."}, "notes": ["A learned potential took the relaxation's first steps, and DFT finished it. No distortion of lower symmetry was looked for, except any that an order of spins or orbitals brings, so the crystal may be unstable against one.", "The hull is built from a list of measured and predicted phases of these elements, in the same method. Most of those were relaxed by a learned potential and then loosely by DFT, which in a few left the potential's cell as it was.", "In our tests the cohesive energies of 22 transition metals missed by 0.4 eV per atom on average, and a compound carries its elements' errors in proportion.", "A label such as Mg1 counts that element's sites, in the structure's order.", "The formation energy is relative to fcc Cu, hcp Mg and Cl₂ molecules.", "Our list of phases has no other structure of this formula, so none was compared.", "r²SCAN binds monovalent Cu in halides too weakly against divalent Cu and the metal, by 0.3 to 0.5 eV for each Cu atom in our tests against measurement. So it makes the real CuCl, CuBr and CuI unstable, and halides with less Cu too stable.", "r²SCAN+rVV10 puts Cu's and Ag's filled d levels too high, so such a compound's gap is typically 1 to 2 eV too narrow, and can close."], "structure": {"cell": {"a": 12.438, "b": 7.336, "c": 6.334, "beta": 110.15}, "sites": [["Cu", "4i", 0.3872, 0, 0.9248], ["Mg", "2a", 0, 0, 0], ["Mg", "4h", 0, 0.2522, 0.5], ["Cl", "4i", 0.1178, 0, 0.7476], ["Cl", "4i", 0.3772, 0, 0.2725], ["Cl", "8j", 0.1203, 0.2354, 0.2572]], "relaxed_in": "r²SCAN+rVV10", "before_relaxation": {"source": "a calculated one from the Alexandria database", "space_group": "C2/m", "cell": {"a": 13.733, "b": 7.372, "c": 6.407, "beta": 108.94}, "sites": [["Cu", "4i", 0.3981, 0, 0.9343], ["Mg", "2a", 0, 0, 0], ["Mg", "4h", 0, 0.2517, 0.5], ["Cl", "4i", 0.1047, 0, 0.7424], ["Cl", "4i", 0.3865, 0, 0.279], ["Cl", "8j", 0.1111, 0.237, 0.2529]]}}, "values": {"formation_energy_eV_per_atom": -1.719, "energy_above_hull_meV_per_atom": 20, "cohesive_energy_eV_per_atom": 3.58, "band_gap_eV": 3.23, "gap_is_direct": false, "least_direct_gap_eV": 3.24, "density_g_per_cm3": 2.96, "volume_Å3_per_atom": 20.87, "magnetic_order": "none", "dimensions_of_bonding": 2, "is_polar": false, "nearest_neighbours_Å": {"Cu–Cl": 2.24, "Mg–Cl": 2.49}, "neighbours": {"Cu": "4 Cl (2 at 2.24, 1 at 2.25 and 1 at 3.15 Å) and 1 Cu at 2.63 Å [CuCl₃ trigonal plane; 3 more Cl at 3.52 to 3.56 Å]", "Mg1": "6 Cl (4 at 2.49 and 2 at 2.51 Å) [MgCl₆ octahedron, angles 86 to 94°]", "Mg2": "6 Cl (4 at 2.49 and 2 at 2.54 Å) [MgCl₆ octahedron, angles 86 to 94°]", "Cl1": "3 Mg (1 at 2.51 and 2 at 2.54 Å) and 1 Cu at 3.15 Å", "Cl2": "1 Cu at 2.25 Å and 2 Mg at 2.49 Å", "Cl3": "1 Cu at 2.24 Å and 2 Mg at 2.49 Å"}, "shortest_distances_of_other_pairs_Å": {"Mg–Mg": 3.64, "Cu–Mg": 3.88}, "lowest_mixture_of_other_formulas": [{"formula": "MgCl2", "space_group": "R-3m", "share_of_atoms": 0.692, "formation_energy_eV_per_atom": -2.229, "structure_is_from": "the Materials Project"}, {"formula": "Cu3Cl4", "space_group": "I-42m", "share_of_atoms": 0.269, "formation_energy_eV_per_atom": -0.725, "structure_is_from": "OQMD"}, {"formula": "Cu", "share_of_atoms": 0.038}], "energy_above_that_mixture_meV_per_atom": 20}, "notes_on_the_results": {"notes": ["Through its 4 Cl, Cu shares corners with 9 Mg. Through its 6 Cl, each Mg shares edges with 4 Mg, and corners with 6 Cu.", "The strongest bonds, judged by their lengths, form layers, and the shortest contact between those is Cu–Cl at 3.15 Å.", "No moments survive from a start with parallel spins.", "The band gap is indirect, from the zone-boundary point k = (1, 0, 0) to Γ. The least direct gap lies at Γ. Here k is in the reciprocal axes of the conventional cell."]}, "run_times": {"relaxation_and_ground_state": ["The learned potential PET-MAD, first guess at the structure, which DFT may not use (13 atoms): 15 s on 4 vCPUs (AMD EPYC).", "r²SCAN+rVV10 single point (13 atoms, 36 k-points, spin-polarised): 21 s on 4 vCPUs (Intel Xeon).", "r²SCAN+rVV10 relaxation, 2 runs (13 atoms): 6 s (36 k-points, 7 steps) and 8 s (150 k-points, 2 steps) on 16 vCPUs (AMD EPYC).", "r²SCAN+rVV10 single point with band energies (13 atoms, 36 k-points, bands at 89 k-points): 5 s on 16 vCPUs (AMD EPYC).", "r²SCAN+rVV10 single point with band energies (13 atoms, 36 k-points, bands at 20 k-points): 17 s on 4 vCPUs (Intel Xeon).", "Together these used 8.6 vCPU-minutes."]}}